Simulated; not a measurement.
{"formula": "Eu2Ge", "space_group": "Pnma", "property": "relaxed structure and formation energy", "method": {"name": "r²SCAN", "program": "dft", "known_error": "On alloys and other crystals with few anions or none in our tests, it missed measured formation enthalpies by 0.05 eV per atom and volumes by 1.5% on average. Its competing phases and elements may have used one too. Put on one zero, their energies agreed within 0.13 meV per atom in nine of ten, but about one magnetic run in fifty ended in another state."}, "notes": ["A learned potential took the relaxation's first steps, and DFT finished it. No distortion of lower symmetry was looked for, except any that an order of spins or orbitals brings, so the crystal may be unstable against one.", "The hull is built from a list of measured and predicted phases of these elements, in the same method. Most of those were relaxed by a learned potential and then loosely by DFT, which in a few left the potential's cell as it was.", "A label such as Eu1 counts that element's sites, in the structure's order.", "r²SCAN puts Eu's filled 4f levels too high, which narrows the gap of a compound of divalent Eu or closes it, and its volume can be 5% too small.", "r²SCAN can choose the wrong magnetic order in a metal."], "caution": "Some of these results are doubtful; see the notes after them.", "structure": {"cell": {"a": 7.693, "b": 4.928, "c": 9.433}, "sites": [["Eu", "4c", 0.0249, 0.25, 0.1787], ["Eu", "4c", 0.1522, 0.25, 0.5765], ["Ge", "4c", 0.2467, 0.25, 0.8922]], "relaxed_in": "r²SCAN", "before_relaxation": {"source": "a measured one from the Crystallography Open Database", "space_group": "Pnma", "cell": {"a": 7.869, "b": 5.077, "c": 9.416}, "sites": [["Eu", "4c", 0.0196, 0.25, 0.1863], ["Eu", "4c", 0.1545, 0.25, 0.5791], ["Ge", "4c", 0.247, 0.25, 0.904]]}}, "values": {"formation_energy_eV_per_atom": -0.693, "energy_above_hull_meV_per_atom": 0, "cohesive_energy_eV_per_atom": 3.44, "band_gap_eV": 0.0, "states_at_fermi_level_per_eV_per_atom": 0.22, "unenhanced_sommerfeld_coefficient_mJ_per_K2_per_mol_of_atoms": 0.51, "density_g_per_cm3": 6.99, "volume_Å3_per_atom": 29.8, "magnetic_order": "ferromagnetic", "kind_of_order_is_decided_in_this_method": true, "net_moment_μB_per_formula_unit": 14.0, "dimensions_of_bonding": 3, "is_polar": false, "nearest_neighbours_Å": {"Eu–Ge": 3.06}, "neighbours": {"Eu1": "5 Ge (1 at 3.20, 2 at 3.30 and 2 at 3.64 Å) and 10 Eu at 3.63 to 4.19 Å", "Eu2": "4 Ge (1 at 3.06, 2 at 3.11 and 1 at 3.13 Å) and 8 Eu at 3.63 to 3.88 Å", "Ge": "9 Eu at 3.06 to 3.64 Å"}, "lowest_mixture_of_other_formulas": [{"formula": "Eu5Ge3", "space_group": "I4/mcm", "share_of_atoms": 0.889, "formation_energy_eV_per_atom": -0.739, "structure_is_from": "the Materials Project"}, {"formula": "Eu", "share_of_atoms": 0.111}], "energy_above_that_mixture_meV_per_atom": -36}, "measured": ["Measured at an unlisted temperature: a = 7.869 Å, b = 5.077 Å and c = 9.416 Å (Journal of Alloys and Compounds 348, 173, 2003; COD 1531854). The relaxed volume is 4.9% smaller. In the measured cell, the relaxed fractional coordinates put every atom within 0.12 Å of its measured place.", "Measured: volume 31.35 Å³/atom (diffraction)."], "notes_on_the_results": {"notes": ["The states at the Fermi level are averaged over about 0.1 eV. Its bands overlap so little that this average may be what gives it most of them, so they and the Sommerfeld coefficient are only rough.", "The formation energy is relative to distorted bcc Eu (antiferromagnetic in r²SCAN) and diamond Ge.", "Learned potentials relaxed some other structures of this formula and put them higher, and DFT didn't calculate them. The nearest is in space group Fm-3m, and is estimated to lie about 65 meV per atom higher.", "The relaxed crystal is itself among the listed phases, one from the Materials Project, and the Materials Project or the COD lists a sample in its space group.", "It has no gap, as the valence and conduction bands overlap, by at least 0.17 eV."]}, "run_times": {"relaxation_and_ground_state": ["r²SCAN single point (12 atoms, 45 k-points, spin-polarised): 30 s on 4 vCPUs (AMD EPYC).", "r²SCAN single point, 19 runs (spin-polarised): from 13 s (12 atoms, 144 k-points, light settings) to 55 s (12 atoms, 240 k-points) on 16 vCPUs (AMD EPYC), summing to 9.1 min.", "r²SCAN relaxation, 2 runs (12 atoms, 108 k-points, spin-polarised): 44 s (6 steps) and 46 s (5 steps) on 16 vCPUs (AMD EPYC).", "r²SCAN single point with band energies, 4 runs (12 atoms, 240 k-points, spin-polarised): from 30 s (bands at 37 k-points) to 78 s (bands at 17 k-points) on 16 vCPUs, summing to 3.5 min.", "Together these used 3.8 vCPU-hours."]}}